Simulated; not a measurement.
{"formula": "CdCr2Se4", "space_group": "Fd-3m", "property": "an insulator's onset of absorption, refractive index and limiting solar efficiency", "method": {"name": "an absorption spectrum, starting from the crystal as relaxed in r²SCAN", "program": "dft", "settings": {"gap": "own", "wavelength": 589, "thickness": 500}, "run_in": "r²SCAN", "by_quantity": ["optical gap: r²SCAN with independent particles and r²SCAN's gap, where absorption reaches 1 per μm; by direct transitions alone, 0.55 eV above the indirect gap", "birefringence: r²SCAN with independent particles and r²SCAN's gap, at long wavelengths; in size", "electronic permittivity: r²SCAN with independent particles and r²SCAN's gap", "refractive index: r²SCAN with independent particles and r²SCAN's gap, at long wavelengths"], "in_general": "Direct transitions are summed as independent particles, usually on r²SCAN's bands, and all are moved by one shift, to the chosen method's least direct gap. Excitons, local fields, phonons and spin–orbit coupling are left out. Abbe numbers are typically a quarter too high, and absorption near the edge is often only half the measured. The DFT code gives the shifted dielectric function and the gap's transitions, from few k-points, since it interpolates by k·p theory. Our own scripts work out the absorption, indices, Kane energy and a film's limiting efficiency under NREL's ASTM G173 spectrum."}, "notes": ["In a magnet one shift for all transitions is crude, and those within an ion's own shell, which colour many such crystals, are missing."], "structure": {"origin_choice": 2, "cell": {"a": 10.81}, "sites": [["Cd", "8a", 0.125, 0.125, 0.125], ["Cr", "16d", 0.5, 0.5, 0.5], ["Se", "32e", 0.2646, 0.2646, 0.2646]], "relaxed_in": "r²SCAN", "starting_structure": "a measured one from the Crystallography Open Database"}, "values": {"photon_energy_at_which_absorption_reaches_1_per_μm_in_eV": "1.44 (by direct transitions alone, 0.55 eV above the indirect gap)", "height_of_the_onset_of_absorption_above_the_band_gap_in_eV": 0.55, "Kane_energy_of_the_transition_across_the_least_direct_gap_in_eV": 2.18, "spread_of_the_onset_of_absorption_between_polarisations_in_eV": 0, "absorption_coefficient_at_589_nm_in_per_μm": 20.26, "limiting_solar_efficiency_of_a_film_500_nm_thick_in_%": 19.5, "refractive_index_at_589_nm": 3.35, "refractive_index_at_589_nm_if_that_lies_below_the_direct_gap": null, "long-wave_refractive_index_by_independent_particles": 3.17, "electronic_permittivity_by_independent_particles": 10.05, "birefringence_at_589_nm": 0, "birefringence_at_589_nm_if_that_lies_below_the_direct_gap": null, "long-wave_birefringence_by_independent_particles": 0, "Abbe_number": null}, "notes_on_the_results": {"notes": ["Optical spectrum by independent particles, in the DFT code with r²SCAN, without excitons, local fields, phonons or spin–orbit coupling. The least direct gap is the same as in r²SCAN, 1.08 eV. The band gap in r²SCAN is 0.88 eV, and without phonons nothing is absorbed between the two.", "The transition across r²SCAN's least direct gap, at Γ, is allowed: its Kane energy 2|p|²/m is 2.18 eV, as a mean over polarisations. That is summed over the 3 transitions within about 0.03 eV of the lowest.", "Averaged over polarisations, absorption reaches 1 per μm (10⁴ cm⁻¹) at 1.44 eV, which is 0.55 eV above the band gap of 0.88 eV, and 10 per μm at 1.77 eV. At 589 nm (2.10 eV) it is 20 per μm. Direct absorption that is under 1 per μm, but can still matter in a thick piece, begins at the least direct gap of 1.08 eV.", "Up to 8 eV, the mean ε₂ has peaks of 8.3 at 2.0 eV, 10 at 3.3 eV and 9.9 at 4.0 eV.", "With the ions held, the mean permittivity is 10.05 in the static limit, for a long-wave index of 3.17. At 589 nm the refractive index is 3.35. That photon's energy lies above the direct gap, so the index there is the real part of a complex one, and can change fast with the wavelength. The index doesn't rise from 656 nm to 486, where it is 4.13 and 3.36, so it has no Abbe number.", "Sunlight (AM1.5G) offers 52.1 mA/cm² above the band gap of 0.88 eV, of which a film 500 nm thick on a mirror, with no reflection at its front, absorbs 36.2 by direct transitions. With only the radiative loss of a perfect absorber with that gap, the film's efficiency would be 19.5%."]}, "run_times": {"this_calculation": ["r²SCAN single point with independent-particle optics, 2 runs (14 atoms, 128 k-points, spin-polarised): 2.1 min (1 k-point for the optics, 41 empty bands) and 39 min (80 empty bands) on 4 vCPUs (Intel Xeon)."]}}